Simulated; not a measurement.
{"material": "amorphous Si₇₀Ge₂₀Sr₁₀ oxide", "family": "silicate glasses and oxynitrides", "design": {"base": "Si", "second": "Sr", "second_percent": 10, "third": "Ge", "third_percent": 20, "fourth": null, "fourth_percent": 0, "nitrogen": 0}, "nominal_atomic_percent": {"Ge": 6.9, "O": 65.52, "Si": 24.14, "Sr": 3.45}, "method": "One cell of this glass, which learned potentials quenched from the melt and DFT then relaxed. One cell's values scatter about the glass's. Springs kept the hot anions from pairing. So fast a quench leaves more disorder than a real glass has, and the composition may really crystallise or unmix. VASP then calculated the cells in r²SCAN+rVV10 at one k-point, without spin. A learned potential proposes how the ions follow a strain or a field, and directions in which it slides are pinned. That can leave one cell's modulus a fifth too high. The moduli are Voigt's averages, an upper bound. Neighbours are counted within 1.32 times the cation's usual distance to its three nearest anions, and their means are over the cations. The mean bond length averages each kind of bond's median. The formation energy is from the elements' crystals and molecules, with no correction. The electrons' responses are plain r²SCAN's. The spectrum is of independent electrons on a finer mesh, with the empty bands raised by HSE06's shift. Tauc's line is fitted where α is 30,000 to 200,000 per cm, and no gap is given where it ends well below the cells' lowest transitions. The index is at 633 nm, from ε∞ in a finite field, with that spectrum's dispersion.", "check_against_measurements": {"summary": "Against measurements on dense films and bulk glasses of oxides and oxynitrides, this method's mean error, and its root-mean-square error in a change, were: density 1% low and 5% (45 cases); Young's modulus 18% low and 21% (29 cases); index 1% high and 3% (34 cases); dielectric constant κ 3% low and 37% (76 cases); Tauc gap 13% low and 23% (31 cases, and 1 with no value). Over amorphous materials of all sorts, they were 1% high and 2% for 50 bond lengths, and 1% high and 13% for 53 coordination numbers. No formation energy or thermal conductivity was compared.", "properties": {"density": {"bar": "met", "least_change_taken_as_resolved": "12%"}, "Young's modulus": {"bar": "missed, with an error in a change of 21% (23% among films), against a bar of 11% and 64% for predicting no change", "least_change_taken_as_resolved": "26%"}, "refractive index": {"bar": "missed, with an error in a change of 4.1% among films, against a bar of 3.5% and 19% for predicting no change", "least_change_taken_as_resolved": "7%"}, "dielectric constant κ": {"bar": "missed, with an error in a change of 37% (45% among films), against a bar of 15% and 90% for predicting no change", "least_change_taken_as_resolved": "57%"}, "Tauc gap": {"bar": "missed, with an error in a change of 23%, against a bar of 9% and 39% for predicting no change", "least_change_taken_as_resolved": "26%"}, "mean bond length": {"bar": "missed, with an error in a change of 2.7% among films, against a bar of 2% and 22% for predicting no change", "least_change_taken_as_resolved": "4%"}, "mean coordination number": {"bar": "missed, with an error in a change of 13% (15% among films), against a bar of 10% and 69% for predicting no change", "least_change_taken_as_resolved": "17%"}}}, "atoms_in_the_cell": {"Ge": 7, "O": 66, "Si": 24, "Sr": 4}, "density_g_per_cm3": 3.041, "youngs_modulus_gpa": 78.302, "mean_coordination": 4.429, "mean_bond_length_angstrom": 1.842, "formation_energy_ev_per_atom": -2.758, "static_dielectric_constant": 5.996, "refractive_index": 1.576, "tauc_gap_ev": 5.773, "bulk_modulus_gpa": 50.665, "shear_modulus_gpa": 31.512, "electronic_dielectric_constant": 2.449, "hse06_gap_between_levels_at_gamma_ev": 4.771, "failures": [], "structure_from_the_learned_potential": {"cubic_cell_side_angstrom": 11.27, "positions_angstrom": {"Ge": [[3.823, 10.234, 7.079], [1.726, 2.524, 1.905], [4.761, 4.249, 7.037], [2.91, 5.404, 2.024], [10.352, 8.534, 4.136], [2.049, 7.655, 6.792], [6.939, 11.021, 8.345]], "O": [[1.329, 5.665, 2.812], [8.039, 7.242, 9.515], [4.24, 4.489, 2.893], [3.023, 0.286, 8.001], [7.595, 3.655, 6.542], [0.144, 9.832, 4.592], [9.894, 8.656, 2.442], [6.659, 9.114, 5.436], [9.542, 1.746, 5.805], [8.756, 5.031, 10.926], [7.54, 10.956, 9.98], [1.032, 4.828, 5.23], [6.209, 11.002, 3.56], [5.86, 3.761, 8.449], [0.024, 0.082, 6.845], [1.117, 4.458, 9.415], [1.446, 1.755, 9.614], [4.724, 6.793, 9.804], [9.41, 9.479, 11.168], [2.899, 1.25, 1.728], [10.385, 6.087, 9.099], [1.552, 6.231, 7.649], [3.414, 6.974, 2.776], [7.351, 1.91, 4.57], [1.468, 10.215, 9.743], [10.877, 6.864, 4.197], [2.081, 7.222, 5.101], [2.346, 10.52, 5.84], [5.411, 10.151, 8.15], [10.997, 2.573, 7.888], [5.23, 3.103, 5.656], [3.308, 3.493, 7.545], [7.488, 10.455, 1.319], [10.516, 3.656, 3.657], [3.477, 0.505, 10.505], [4.824, 8.869, 3.63], [1.198, 7.373, 9.869], [9.431, 1.177, 3.063], [5.0, 11.154, 1.206], [6.83, 4.394, 4.035], [8.543, 3.377, 8.939], [2.264, 3.92, 1.028], [6.719, 1.676, 1.952], [7.338, 2.72, 10.856], [5.061, 5.86, 6.66], [0.744, 2.262, 5.584], [8.58, 10.849, 4.852], [9.938, 7.038, 0.33], [6.968, 1.415, 7.843], [4.735, 10.83, 5.638], [3.113, 8.654, 10.996], [5.141, 7.946, 1.037], [3.312, 6.031, 0.404], [6.031, 6.53, 2.962], [10.46, 2.984, 10.402], [0.232, 1.755, 1.525], [9.133, 8.432, 5.397], [9.386, 0.714, 0.437], [1.883, 2.922, 3.598], [6.423, 4.305, 1.501], [4.856, 2.44, 0.325], [8.097, 10.053, 7.388], [0.586, 8.898, 0.612], [3.53, 8.488, 7.31], [0.722, 8.804, 6.988], [9.179, 3.136, 1.165]], "Si": [[6.374, 0.094, 2.016], [4.038, 1.023, 0.626], [8.442, 10.745, 0.036], [5.563, 9.933, 4.56], [8.761, 1.147, 4.523], [7.277, 3.035, 8.041], [6.787, 3.266, 5.202], [1.096, 6.182, 4.342], [8.147, 9.651, 5.819], [4.132, 7.38, 11.14], [1.572, 8.793, 10.59], [4.854, 7.623, 2.605], [0.357, 2.959, 9.323], [10.919, 1.64, 6.598], [5.798, 4.927, 2.892], [2.275, 0.345, 9.457], [10.294, 8.539, 0.85], [9.18, 6.429, 10.182], [0.804, 10.144, 6.068], [0.713, 6.05, 9.033], [0.577, 3.465, 4.459], [6.387, 2.813, 0.854], [9.882, 1.746, 1.601], [8.855, 3.422, 10.613]], "Sr": [[6.151, 7.472, 8.083], [9.407, 5.242, 2.287], [3.17, 1.787, 5.715], [3.718, 4.254, 9.964]]}}, "structure_relaxed_by_dft": {"cubic_cell_side_angstrom": 11.224, "positions_angstrom": {"Ge": [[3.827, 10.206, 7.071], [1.741, 2.488, 1.911], [4.655, 4.251, 6.969], [2.891, 5.373, 1.993], [10.317, 8.515, 4.131], [2.095, 7.592, 6.764], [6.912, 11.014, 8.32]], "O": [[1.311, 5.616, 2.79], [7.977, 7.254, 9.485], [4.219, 4.459, 2.875], [3.007, 0.3, 7.987], [7.567, 3.674, 6.491], [0.156, 9.817, 4.587], [9.854, 8.653, 2.435], [6.629, 9.053, 5.441], [9.482, 1.696, 5.819], [8.694, 5.036, 10.901], [7.516, 10.938, 9.951], [1.012, 4.802, 5.225], [6.218, 10.933, 3.546], [5.81, 3.824, 8.373], [0.048, 0.064, 6.868], [1.114, 4.449, 9.404], [1.439, 1.761, 9.611], [4.725, 6.722, 9.742], [9.448, 9.468, 11.086], [2.913, 1.201, 1.78], [10.324, 6.059, 9.062], [1.571, 6.182, 7.632], [3.384, 6.946, 2.75], [7.304, 1.883, 4.561], [1.418, 10.183, 9.703], [10.843, 6.845, 4.166], [2.102, 7.183, 5.064], [2.366, 10.464, 5.827], [5.391, 10.131, 8.137], [10.96, 2.569, 7.864], [5.188, 3.117, 5.596], [3.246, 3.415, 7.496], [7.506, 10.376, 1.317], [10.459, 3.617, 3.635], [3.442, 0.465, 10.492], [4.784, 8.843, 3.621], [1.171, 7.358, 9.828], [9.393, 1.164, 3.056], [5.014, 11.064, 1.195], [6.825, 4.371, 3.986], [8.494, 3.429, 8.893], [2.261, 3.876, 1.006], [6.714, 1.654, 1.936], [7.305, 2.692, 10.789], [4.838, 5.886, 6.595], [0.727, 2.216, 5.549], [8.549, 10.77, 4.806], [9.902, 7.025, 0.331], [6.904, 1.457, 7.812], [4.749, 10.811, 5.63], [3.129, 8.632, 10.886], [5.123, 7.906, 1.021], [3.264, 6.02, 0.371], [6.002, 6.513, 2.959], [10.401, 2.975, 10.368], [0.242, 1.733, 1.525], [9.119, 8.388, 5.413], [9.357, 0.735, 0.431], [1.89, 2.914, 3.599], [6.378, 4.29, 1.462], [4.829, 2.398, 0.33], [8.081, 10.061, 7.364], [0.634, 8.848, 0.653], [3.555, 8.452, 7.297], [0.75, 8.733, 6.963], [9.125, 3.143, 1.173]], "Si": [[6.386, 0.065, 2.004], [4.03, 0.977, 0.647], [8.442, 10.702, 0.027], [5.549, 9.888, 4.553], [8.718, 1.124, 4.512], [7.228, 3.077, 7.996], [6.753, 3.259, 5.165], [1.097, 6.148, 4.322], [8.121, 9.601, 5.811], [4.127, 7.345, 11.065], [1.572, 8.766, 10.544], [4.823, 7.602, 2.592], [0.355, 2.96, 9.301], [10.874, 1.613, 6.592], [5.776, 4.91, 2.863], [2.248, 0.347, 9.432], [10.281, 8.519, 0.854], [9.122, 6.427, 10.144], [0.821, 10.089, 6.068], [0.701, 6.03, 8.999], [0.564, 3.439, 4.45], [6.36, 2.788, 0.841], [9.844, 1.757, 1.606], [8.807, 3.43, 10.573]], "Sr": [[6.099, 7.422, 8.003], [9.391, 5.25, 2.272], [3.156, 1.747, 5.624], [3.7, 4.223, 9.919]]}}, "run_times": ["melt and quench on the learned potential PET-MAD-S 1.6, 6 runs (99 to 102 atoms): 6,241 to 8,383 s each on 4 vCPUs (AMD EPYC).", "r²SCAN+rVV10 relaxation in VASP, 6 runs (99 to 102 atoms): 537 to 3,781 s each on 16 vCPUs (AMD EPYC, Intel Xeon).", "r²SCAN response to a field in VASP, 4 runs (99 to 101 atoms): 1,097 to 1,694 s each on 16 vCPUs (AMD EPYC, Intel Xeon).", "r²SCAN+rVV10 force constants in VASP, 4 runs (99 to 101 atoms): 885 to 1,336 s each on 16 vCPUs (AMD EPYC).", "r²SCAN+rVV10 elastic constants in VASP, 6 runs (99 to 102 atoms): 1,447 to 4,036 s each on 16 vCPUs (AMD EPYC, Intel Xeon).", "HSE06 levels in VASP, 4 runs (99 to 101 atoms): 164 to 196 s each on 16 vCPUs (AMD EPYC, Intel Xeon).", "r²SCAN optical spectrum in VASP, 4 runs (99 to 101 atoms): 455 to 1,317 s each on 16 vCPUs (AMD EPYC, Intel Xeon).", "r²SCAN response to a field in VASP (again, by damped steps, as the Born charges had missed their sum rule) (101 atoms): 2,378 s on 16 vCPUs (Intel Xeon)."]}